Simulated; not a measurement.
{"formula": "Sc5Mg2Pt2In", "space_group": "P4/mbm", "property": "orbital make-up of the electronic states", "method": {"name": "r²SCAN, with Löwdin's projections of the states", "program": "our DFT code", "known_error": "In our tests on 61 crystals, our DFT code and VASP agreed within 0.05 eV on a centre and 1 point on a share nine times in ten, but another choice of orbitals often changes a share by 10 to 60% of itself, and typically moves a centre by 0.1 eV, or by 0.3 for an early metal's d and 0.7 for a metal's p."}, "notes": ["Our DFT code projects the states on free atoms' orbitals, made orthogonal by Löwdin's method, and our own script averages over energy, so counts and shares are approximate.", "A shell's centre is the mean energy of the middle 80% of its filled states, over all its element's atoms, and its marks are the means around their 10% and 90% points. Its count includes its share of the bonds, so a formally empty shell has one too.", "Energies are from the Fermi level, and states are counted down to −12 eV, or −17 for Sc 3d, In 5s and In 5p. A shell may have gaps between its marks, so its centre is a mean and needn't be a level. Weight in a distant band can pull a mark far out, and the centre too.", "Densities of states are of both spins, and are converged to about 5%, except beside narrow peaks and in dips. Those at the Fermi level are averaged over about 0.1 eV, so beside a steep edge they take in its tail.", "The rest of the states lies in shells that aren't named, such as most elements' outer s, or in no orbital, as between the atoms. Most metals' empty p shells aren't projected on, so their neighbours' counts and shares take in part of that weight.", "The d shell of Sc is wide enough to take in part of the neighbours' states, so its weight in the filled states and at the Fermi level can be too high.", "These states are calculated without spin–orbit coupling, which would split In 5p and Pt 5d."], "values": {"filled_shells": {"Sc 3d": {"electrons_per_atom": 1.9, "centre_eV": -1.85, "lower_mark_eV": -4.5, "upper_mark_eV": -0.2}, "Pt 5d": {"electrons_per_atom": 9.0, "centre_eV": -4.06, "lower_mark_eV": -4.6, "upper_mark_eV": -3.2}, "In 5s": {"electrons_per_atom": 1.3, "centre_eV": -5.81, "lower_mark_eV": -7.3, "upper_mark_eV": -3.0}, "In 5p": {"electrons_per_atom": 2.9, "centre_eV": -1.98, "lower_mark_eV": -4.7, "upper_mark_eV": -0.5}}, "states_at_the_fermi_level_per_eV_per_atom": 0.73, "mean_states_per_eV_per_atom_in_ranges_from_the_fermi_level": {"−1.5 to 0 eV": 0.6, "−0.3 to 0 eV": 0.67, "0 to 0.3 eV": 0.84, "0 to 1.5 eV": 0.8}, "shares_at_the_fermi_level_percent": {"Sc 3d": 68, "In 5p": 7, "Pt 5d": 2, "the rest": 23}, "states_at_the_fermi_level_per_eV_per_atom_of_its_element": {"Sc 3d": 1.0, "Pt 5d": 0.074, "In 5s": 0.018, "In 5p": 0.48}}, "structure": {"cell": {"a": 11.409, "c": 3.458}, "sites": [["Sc", "2c", 0, 0.5, 0.5], ["Sc", "8j", 0.0699, 0.2065, 0.5], ["Mg", "4g", 0.1742, 0.6742, 0], ["Pt", "4g", 0.3717, 0.8717, 0], ["In", "2a", 0, 0, 0]], "relaxed_in": "r²SCAN", "starting_structure": "a calculated one from the Alexandria database"}, "ground_state": {"method": "r²SCAN", "program": "our DFT code", "energy_above_hull_meV_per_atom": 65, "magnetic_order": "none"}, "notes_on_the_results": {"notes": ["Within 1.5 eV of the Fermi level the density of states, per eV and atom and averaged over about 0.1 eV, is highest (1.57) at the upper end of that range. Within 1.5 eV of the Fermi level it is lowest (0.36) at the lower end of that range."]}, "run_times": {"this_property": ["Our DFT code, r²SCAN single point with density of states (20 atoms, 90 k-points, 684-point k-mesh for the density of states): 85 s on 16 vCPUs (Intel Xeon)."]}}